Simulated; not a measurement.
{"formula": "ScNiIrSi3", "space_group": "I4/mmm", "property": "relaxed structure and formation energy", "method": {"name": "r²SCAN", "program": "dft", "known_error": "On alloys and other crystals with few anions or none in our tests, it missed measured formation enthalpies by 0.05 eV per atom and volumes by 1.5% on average. Its competing phases and elements may have used any of our builds. Put on one zero, their energies agreed within 0.13 meV per atom in nine of ten, but about one magnetic run in fifty ended in another state."}, "notes": ["A learned potential took the relaxation's first steps, and DFT finished it. No distortion of lower symmetry was looked for, except any that an order of spins or orbitals brings, so the crystal may be unstable against one.", "The values with spin–orbit coupling rest on a further run, with no atom moved. All the others leave it out.", "The hull is built from a list of measured and predicted phases of these elements, in the same method. Most of those were relaxed by a learned potential and then loosely by DFT, which in a few left the potential's cell as it was.", "In our tests the cohesive energies of 22 transition metals missed by 0.4 eV per atom on average, and a compound carries its elements' errors in proportion.", "The states at the Fermi level are averaged over about 0.1 eV.", "A label such as Si1 counts that element's sites, in the structure's order.", "The formation energy is relative to hcp Sc (ferromagnetic in r²SCAN, unlike the real metal; the moments lower that metal by about 40 meV per Sc atom), ferromagnetic fcc Ni, fcc Ir and diamond Si.", "Our list of phases has no other structure of this formula, so none was compared."], "structure": {"cell": {"a": 3.926, "c": 23.344}, "sites": [["Sc", "4e", 0, 0, 0.1464], ["Ni", "4e", 0, 0, 0.4027], ["Ir", "4d", 0, 0.5, 0.25], ["Si", "4e", 0, 0, 0.3077], ["Si", "8g", 0, 0.5, 0.0507]], "relaxed_in": "r²SCAN", "before_relaxation": {"source": "a calculated one, made by putting other elements into a structure from the Materials Project or the Crystallography Open Database and relaxing it with the learned potential PET-OMat", "space_group": "I4/mmm", "cell": {"a": 3.957, "c": 23.367}, "sites": [["Sc", "4e", 0, 0, 0.1468], ["Ni", "4e", 0, 0, 0.4023], ["Ir", "4d", 0, 0.5, 0.25], ["Si", "4e", 0, 0, 0.3077], ["Si", "8g", 0, 0.5, 0.0506]]}}, "values": {"formation_energy_eV_per_atom": -0.782, "energy_above_hull_meV_per_atom": 37, "cohesive_energy_eV_per_atom": 5.75, "band_gap_eV": 0.0, "states_at_fermi_level_per_eV_per_atom": 0.34, "unenhanced_sommerfeld_coefficient_mJ_per_K2_per_mol_of_atoms": 0.81, "density_g_per_cm3": 7.02, "volume_Å3_per_atom": 14.99, "magnetic_order": "none", "formation_energy_with_spin_orbit_eV_per_atom": -0.775, "band_gap_with_spin_orbit_eV": 0.0, "states_at_fermi_level_with_spin_orbit_per_eV_per_atom": 0.35, "dimensions_of_bonding": 3, "is_polar": false, "nearest_neighbours_Å": {"Ni–Si": 2.22, "Ir–Si": 2.38, "Sc–Si": 2.97}, "neighbours": {"Sc": "8 Si (4 at 2.97 and 4 at 2.98 Å), 4 Ni at 3.00 Å and 4 Ir at 3.11 Å", "Ni": "5 Si (1 at 2.22 and 4 at 2.24 Å) and 4 Sc at 3.00 Å", "Ir": "4 Si at 2.38 Å, 4 Ir at 2.78 Å and 4 Sc at 3.11 Å [distorted cuboctahedron]", "Si1": "1 Ni at 2.22 Å, 4 Ir at 2.38 Å and 4 Sc at 2.98 Å", "Si2": "2 Ni at 2.24 Å, 1 Si at 2.37 Å and 2 Sc at 2.97 Å [4 more Si at 2.78 Å]"}, "shortest_distances_of_other_pairs_Å": {"Sc–Sc": 3.93, "Ni–Ni": 3.93}, "lowest_mixture_of_other_formulas": [{"formula": "Sc2Ni3IrSi4", "space_group": "P-4m2", "share_of_atoms": 0.417, "formation_energy_eV_per_atom": -0.884, "structure_is_from": "Alexandria"}, {"formula": "ScIr3Si7", "space_group": "R-3c", "share_of_atoms": 0.382, "formation_energy_eV_per_atom": -0.715, "structure_is_from": "the Materials Project"}, {"formula": "Sc2Ni3Si5", "space_group": "Ibam", "share_of_atoms": 0.139, "formation_energy_eV_per_atom": -0.729, "structure_is_by_analogy": true}, {"formula": "ScIrSi", "space_group": "Pnma", "share_of_atoms": 0.062, "formation_energy_eV_per_atom": -1.234, "structure_is_from": "the Materials Project"}], "energy_above_that_mixture_meV_per_atom": 37}, "notes_on_the_results": {"notes": ["No lower state came from starting with parallel or opposed spins."]}, "run_times": {"relaxation_and_ground_state": ["r²SCAN single point, 10 runs: from 7 s (12 atoms, 49 k-points, spin-polarised) to 53 s (24 atoms, 100 k-points, spin-polarised, light settings) on 4 vCPUs, summing to 3.2 min.", "r²SCAN single point, 2 runs (24 atoms, 100 k-points, spin-polarised, light settings): 12 to 61 s each on 16 vCPUs.", "r²SCAN relaxation (12 atoms, 200 k-points, 5 steps): 10 s on 16 vCPUs (AMD EPYC).", "r²SCAN single point with band energies (12 atoms, 256 k-points, bands at 119 k-points): 9 s on 16 vCPUs (Intel Xeon).", "r²SCAN single point with density of states (12 atoms, 144 k-points, 1,152-point k-mesh for the density of states): 11 s on 16 vCPUs (AMD EPYC).", "r²SCAN+SOC single point with density of states (12 atoms, 144 k-points, 1,152-point k-mesh for the density of states): 27 s on 16 vCPUs (AMD EPYC).", "Together these used 47 vCPU-minutes."]}}